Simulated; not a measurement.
{"fragment": "CCCH(O)O", "formula": "C3HO2", "face": "Ir(100)", "about": "Part of a network of reactions for the thermal atomic layer deposition of Ir on itself. The slab was cut from the crystal at rev-vdW-DF2's lattice (a = 3.859 Å), and is 7.7 Å thick, with its lowest 60% of atoms held. In rev-vdW-DF2 its surface energy is 22% above that of the lowest face that was tried, (111). In rev-vdW-DF2's tests of this slab with Cl, CO and an adatom, a finer k-mesh than the energies' moved an energy of adsorption by up to 0.009 eV (0.5%), a wider cell (where the site was the same) by 0.02 eV (0.9%), and more held layers by 0.06 eV (3.3%), where the percentages are of those energies' mean size. This face is as it was cut. A real clean Ir(100) takes on a denser, nearly hexagonal top layer, which many adsorbates undo, and which wasn't calculated.", "method": "Plane-wave PAW DFT. rev-vdW-DF2 made the structures and vibrations, from starts that learned potentials proposed, and r²SCAN+rVV10, optB88-vdW and RPBE are single points on those structures. optB88-vdW is close kin to rev-vdW-DF2, so their agreement shows little, and RPBE has no dispersion, so it binds large fragments too weakly. A star marks what is adsorbed. Each fragment is alone in its cell on a clean face, where a film that grows is crowded and rough. Energies are electronic, with no zero-point energy unless they say so. The slab is Ir80, with its lowest 48 atoms held, in a cell of 1.19 nm² by 25 Å, with a dipole correction. Its k-mesh is 2×2 shifted for structures and 3×3 shifted for energies, which are extrapolated from a Gaussian smearing of 0.2 eV. Each energy had a search for lower electronic states. rev-vdW-DF2's also tested for a magnet, and the other methods have spin only where it found one. Free molecules and solids were relaxed in rev-vdW-DF2 too, in cells and meshes of their own, and each method has one cutoff for them and the slab. Atoms count as bonded within 1.22 times the sum of their covalent radii plus 0.1 Å, and hollows of different stacking aren't told apart. Wavenumbers are with the slab held still, so by the reduced mass the stretch of a bond to one of its atoms is too low, by up to about half where that atom is much the lighter.", "search": "The learned potential PET-MAD relaxed 112 starts, which were made by docking it at random sites. It then tried 96 changes to the lowest. Another learned potential relaxed 144 more starts. DFT relaxed 5 of the proposed structures.", "known_errors": ["Against 9 binding energies of H, O and small molecules on Ru, Rh and Ir, derived from measurements, the mean absolute error was 0.33 eV (29% of the mean size) in rev-vdW-DF2, 0.49 (43%) in r²SCAN+rVV10, 0.33 (29%) in optB88-vdW and 0.29 (25%) in RPBE. In rev-vdW-DF2, all of them were too strong. RPBE's error is mostly that of NH₃ and two alkanes, which it binds too weakly or not at all. In rev-vdW-DF2, 7 differences between them of over 0.2 eV (0.61 on average) were 25% off, and 100% had the right sign. So rev-vdW-DF2 missed our pass mark (0.2 eV and 25%, with differences under 50% off and 85% right in sign). Trends between faces are barely tested. No measured case had a halogen, a precursor or a large ligand, or was on Mo or a compound.", "A random 75 early fragments were searched again, about three times as hard and from another seed. In rev-vdW-DF2 that found a state over 0.1 eV lower (3% of a mean formation energy) in 6 of them, by at most 0.8 eV. The larger ones among them had had about 50 to 65 starts on PET-MAD, where later ones have 112."], "first_starts_that_became_something_else_on_PET-MAD": {"CCCHO* + O*": 26, "CCC(O)O* + H*": 9, "CHC* + CO2*": 3, "CHCC(O)O*": 1}, "formation_energy_eV": {"reaction": "3 CH4(g) + 2 H2O(g) → CCCH(O)O* + 7.5 H2(g)", "rev-vdW-DF2": 4.75, "r²SCAN+rVV10": 4.98, "optB88-vdW": 4.77, "RPBE": 6.58, "range": "1.83 eV, 35% of their mean size (0.23 eV without RPBE)", "signs": "agree"}, "in_rev-vdW-DF2": {"bonded": "C to 2 Ir (×2); O to 2 Ir (×2)", "bonds_to_the_slab_Å": {"C1–Ir(s)": [1.99, 1.99], "C2–Ir(s)": [2.06, 2.06], "O5–Ir(s)": [2.14, 2.15], "O6–Ir(s)": [2.14, 2.15]}, "own_bonds_Å": {"C1–C2": 1.41, "C2–C3": 1.53, "C3–H4": 1.1, "C3–O5": 1.43, "C3–O6": 1.43}, "bader_charge_e": -1.29, "bader_charges_e": {"C1": -0.23, "C2": -0.3, "C3": 0.96, "H4": 0.09, "O5": -0.91, "O6": -0.91}, "work_function_eV": {"clean": 5.81, "with_it": 5.44}, "d_band_centre_of_the_bonded_atoms_when_clean_eV": -2.02, "largest_move_of_a_slab_atom_Å": 0.17, "wavenumbers_cm-1": "223 240 323 338 343 421 444 475 559 562 666 787 825 910 1206 1237 1295 2964", "poses_and_their_eV_above_it_on_the_structures_mesh": [["C to 4 Ir; C to 2 Ir; O to 2 Ir; O to 1 Ir", -0.01], ["C to 2 Ir (×2); O to 2 Ir (×2)", 0.0], ["C to 2 Ir (×2); O to 1 Ir; O to 2 Ir", 0.04], ["C to 4 Ir; C to 2 Ir; O to 1 Ir (×2)", 0.17], ["C to 2 Ir (×2); O to 1 Ir (×2)", 0.22]], "structure_Å": "C1 0.00 0.00 1.28; C2 0.00 1.40 1.43; C3 0.00 2.74 2.16; H4 0.00 2.78 3.26; O5 1.20 3.34 1.67; O6 -1.20 3.34 1.67; Ir(s) 1.38 -0.84 0.12; Ir(s) -1.38 -0.84 0.12; Ir(s) 1.50 1.89 0.10; Ir(s) -1.50 1.89 0.10; Ir(s) 1.38 4.76 0.07; Ir(s) -1.38 4.76 0.07"}, "run_times": ["a search for a fragment's poses with the learned potential PET-MAD (86 atoms): 572 s on 16 vCPUs (AMD EPYC).", "relaxations with a learned potential, and not DFT (86 atoms): 22 s on one shared H100.", "rev-vdW-DF2 relaxation of a slab, 6 runs (80 to 86 atoms): 58 to 131 s each on 16 vCPUs (AMD EPYC, Intel Xeon).", "rev-vdW-DF2 single point on a slab, with a search for lower electronic states, 4 runs (80 to 86 atoms): 29 to 641 s each on 16 vCPUs (AMD EPYC).", "r²SCAN+rVV10 single point on a slab, with a search for lower electronic states, 2 runs (80 to 86 atoms): 193 to 291 s each on 16 vCPUs (AMD EPYC).", "optB88-vdW single point on a slab, with a search for lower electronic states, 2 runs (80 to 86 atoms): 49 to 233 s each on 16 vCPUs (AMD EPYC).", "RPBE single point on a slab, with a search for lower electronic states, 2 runs (80 to 86 atoms): 56 to 57 s each on 16 vCPUs (AMD EPYC).", "rev-vdW-DF2 force constants of an adsorbate by finite differences in the DFT code (86 atoms): 2,303 s on 16 vCPUs (Intel Xeon)."]}